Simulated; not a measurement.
{"formula": "ZnScInTe3", "space_group": "Pnma", "property": "band gap under pressure", "method": {"name": "r²SCAN+rVV10, from cells of slightly less and more volume with the shape and atoms relaxed, at 0 K", "program": "dft", "known_error": "In our tests of r²SCAN on nine mostly stiff crystals without moments, the gap's dE/d ln V was on average 1.0 eV from the measured one and its dE/dP 7 meV per GPa, though a soft crystal's error per GPa can be many times that."}, "notes": ["The slopes leave out spin–orbit coupling, which can change them.", "The remaining notes are on the crystal's structure and ground state.", "Without spin–orbit coupling, a narrow gap in r²SCAN+rVV10 of a compound of Sb, Te, Hg or Tl can be too wide as well as too narrow."], "caution": "Some of these results are doubtful; see the notes after them.", "structure": {"cell": {"a": 11.029, "b": 4.194, "c": 14.915}, "sites": [["Zn", "4c", 0.2454, 0.25, 0.2149], ["Sc", "4c", 0.0069, 0.25, 0.749], ["In", "4c", 0.2588, 0.25, 0.5076], ["Te", "4c", 0.0475, 0.25, 0.1173], ["Te", "4c", 0.2562, 0.25, 0.8254], ["Te", "4c", 0.4406, 0.25, 0.1153]], "relaxed_in": "r²SCAN+rVV10", "starting_structure": "a calculated one from the Open Quantum Materials Database"}, "values": {"gap_slope_with_pressure_meV_per_GPa": -126, "gap_slope_with_log_volume_eV": 3.58, "least_direct_gap_slope_with_log_volume_eV": 2.42, "hydrostatic_bulk_modulus_GPa": 28.4}, "ground_state": {"method": "r²SCAN+rVV10", "program": "dft", "energy_above_hull_meV_per_atom": 40, "band_gap_eV": 0.8, "band_gap_with_spin_orbit_eV": 0.7, "magnetic_order": "none"}, "notes_on_the_results": {"notes": ["With 2% less and more volume (steps of 0.02 in ln V), and the shape and atoms relaxed, the pressure changes by +0.61 and −0.53 GPa, which is a bulk modulus of 28.4 GPa. Each 1% of volume changes a by 0.32%, b by 0.16% and c by 0.52%.", "The r²SCAN+rVV10 gap changes by −71 meV when squeezed and by +72 meV when stretched, so dE/d ln V is 3.58 eV and dE/dP is −125.9 meV per GPa.", "The least direct gap changes by −48 meV when squeezed and by +49 meV when stretched, so its dE/d ln V is 2.42 eV and its dE/dP is −85.0 meV per GPa.", "Its elastic constants didn't settle whether the structure is mechanically stable, and these results are for it with its symmetry kept."]}, "run_times": {"this_property": ["r²SCAN+rVV10 relaxation in a fixed cell, 6 runs (24 atoms, 60 k-points): from 24 s (1 step) to 85 s (4 steps) on 16 vCPUs, summing to 5.7 min.", "r²SCAN+rVV10 single point with band energies, 3 runs (24 atoms, bands at 52 k-points): from 17 s (40 k-points) to 55 s (32 k-points) on 16 vCPUs, summing to 1.8 min.", "Together these used 2.0 vCPU-hours."]}}